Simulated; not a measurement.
{"material": "amorphous Si₇₁Al₂₃B₆ oxide", "family": "silicate glasses and oxynitrides", "design": {"base": "Si", "second": "B", "second_percent": 6, "third": "Al", "third_percent": 23, "fourth": null, "fourth_percent": 0, "nitrogen": 0}, "nominal_atomic_percent": {"Al": 8.06, "B": 2.1, "O": 64.97, "Si": 24.87}, "method": "One cell of this glass, which learned potentials quenched from the melt and DFT then relaxed. One cell's values scatter about the glass's. Springs kept the hot anions from pairing. So fast a quench leaves more disorder than a real glass has, and the composition may really crystallise or unmix. VASP then calculated the cells in r²SCAN+rVV10 at one k-point, without spin. A cell counts as relaxed if no force is over 0.15 eV/Å. A learned potential proposes how the ions follow a strain or a field, and directions in which it slides are pinned. That can leave one cell's modulus a fifth too high. The moduli are Voigt's averages, an upper bound. Neighbours are counted within 1.32 times the cation's usual distance to its three nearest anions, and their means are over the cations. The mean bond length averages each kind of bond's median. The formation energy is from the elements' crystals and molecules, whose runs had their own cutoff and k-meshes, with no correction. The electrons' responses are plain r²SCAN's. The spectrum is of independent electrons on a finer mesh, with the empty bands raised by HSE06's shift. Tauc's line is fitted where α is 30,000 to 200,000 per cm, and no gap is given where it ends well below the cells' lowest transitions. The index is at 633 nm, from ε∞ in a finite field, with that spectrum's dispersion.", "check_against_measurements": {"summary": "Against measurements on dense films and bulk glasses of oxides and oxynitrides, this method's mean error, and its root-mean-square error in a change, were: density 1% low and 5% (45 cases); Young's modulus 18% low and 21% (29 cases); index 1% high and 3% (34 cases); dielectric constant κ 3% low and 37% (76 cases); Tauc gap 13% low and 23% (31 cases, and 1 with no value). Over amorphous materials of all sorts, they were 1% high and 2% for 50 bond lengths, and 1% high and 13% for 53 coordination numbers. No formation energy or thermal conductivity was compared.", "properties": {"density": {"bar": "met", "least_change_taken_as_resolved": "12%"}, "Young's modulus": {"bar": "missed, with an error in a change of 21% (23% among films), against a bar of 11% and 64% for predicting no change", "least_change_taken_as_resolved": "26%"}, "refractive index": {"bar": "missed, with an error in a change of 4.1% among films, against a bar of 3.5% and 19% for predicting no change", "least_change_taken_as_resolved": "7%"}, "dielectric constant κ": {"bar": "missed, with an error in a change of 37% (45% among films), against a bar of 15% and 90% for predicting no change", "least_change_taken_as_resolved": "57%"}, "Tauc gap": {"bar": "missed, with an error in a change of 23%, against a bar of 9% and 39% for predicting no change", "least_change_taken_as_resolved": "26%"}, "mean bond length": {"bar": "missed, with an error in a change of 2.7% among films, against a bar of 2% and 22% for predicting no change", "least_change_taken_as_resolved": "4%"}, "mean coordination number": {"bar": "missed, with an error in a change of 13% (15% among films), against a bar of 10% and 69% for predicting no change", "least_change_taken_as_resolved": "17%"}}}, "atoms_in_the_cell": {"Al": 8, "B": 2, "O": 65, "Si": 25}, "density_g_per_cm3": 2.233, "youngs_modulus_gpa": 65.878, "mean_coordination": 3.971, "mean_bond_length_angstrom": 1.636, "formation_energy_ev_per_atom": -2.949, "bulk_modulus_gpa": 41.747, "shear_modulus_gpa": 26.628, "failures": [], "structure_from_the_learned_potential": {"cubic_cell_side_angstrom": 11.376, "positions_angstrom": {"Al": [[3.007, 1.989, 8.959], [10.483, 10.987, 2.611], [10.961, 1.752, 4.75], [1.244, 11.295, 7.161], [3.007, 8.16, 0.432], [4.634, 7.412, 6.001], [10.083, 5.251, 0.578], [10.259, 8.974, 4.592]], "B": [[5.63, 8.278, 0.798], [10.094, 9.98, 7.312]], "O": [[0.763, 0.729, 5.635], [9.53, 1.594, 10.146], [2.93, 7.635, 5.566], [5.61, 9.525, 1.3], [5.157, 11.262, 10.798], [5.247, 6.282, 4.865], [9.479, 3.744, 0.166], [6.827, 4.959, 7.32], [4.886, 4.272, 3.111], [2.385, 4.326, 3.834], [4.941, 3.261, 0.143], [6.601, 2.315, 6.796], [10.101, 5.8, 6.785], [1.691, 10.0, 5.872], [9.995, 0.196, 1.112], [9.263, 4.147, 8.977], [11.146, 10.621, 7.765], [0.086, 3.336, 4.727], [8.982, 6.248, 1.379], [6.946, 7.645, 0.545], [7.808, 11.247, 11.079], [0.171, 7.955, 5.87], [2.955, 2.937, 1.778], [8.843, 3.564, 6.448], [11.312, 3.614, 7.591], [5.091, 11.006, 4.188], [4.853, 6.726, 7.611], [9.716, 10.086, 5.94], [0.171, 0.748, 3.382], [0.164, 5.807, 4.401], [9.16, 10.271, 3.626], [10.183, 10.372, 10.272], [4.635, 7.549, 0.347], [9.375, 9.124, 8.077], [2.706, 2.103, 10.678], [6.766, 0.359, 8.691], [6.601, 9.312, 9.861], [4.336, 0.429, 1.866], [1.046, 5.819, 8.563], [5.386, 8.991, 5.922], [7.27, 3.007, 10.225], [8.934, 8.053, 10.4], [2.266, 0.63, 8.23], [2.181, 7.002, 1.44], [9.505, 7.43, 4.642], [2.56, 11.089, 3.652], [6.86, 4.168, 4.811], [3.095, 9.865, 0.514], [2.748, 4.735, 11.331], [1.878, 8.288, 7.886], [5.384, 4.826, 9.491], [6.772, 6.03, 2.797], [6.833, 5.058, 0.322], [1.728, 4.896, 6.237], [0.209, 9.767, 3.683], [11.33, 8.05, 9.578], [5.079, 0.157, 6.739], [4.715, 2.007, 8.628], [0.272, 5.652, 0.18], [9.324, 1.188, 4.973], [2.456, 3.54, 8.385], [7.258, 10.86, 5.509], [3.836, 2.002, 3.989], [2.216, 7.197, 10.396], [6.98, 6.783, 9.227]], "Si": [[6.076, 4.014, 10.698], [8.894, 3.101, 10.195], [5.92, 5.204, 3.951], [1.82, 5.981, 0.26], [7.218, 3.734, 6.334], [7.346, 7.947, 10.224], [1.361, 4.422, 7.738], [5.649, 10.514, 5.625], [1.754, 8.385, 6.258], [1.281, 7.324, 9.033], [7.393, 6.134, 1.345], [9.856, 4.294, 7.46], [3.315, 3.214, 0.233], [1.125, 4.541, 4.783], [5.933, 5.838, 8.351], [5.758, 1.261, 7.724], [10.605, 6.583, 5.457], [3.969, 0.482, 3.44], [3.538, 3.402, 3.195], [4.484, 10.649, 0.764], [1.166, 10.997, 4.4], [6.571, 10.95, 10.079], [10.008, 8.942, 9.582], [8.713, 11.105, 5.003], [9.39, 0.209, 11.001]]}}, "structure_relaxed_by_dft": {"cubic_cell_side_angstrom": 11.376, "positions_angstrom": {"Al": [[3.014, 1.98, 8.968], [10.464, 11.005, 2.62], [10.944, 1.762, 4.767], [1.24, 11.299, 7.163], [3.013, 8.144, 0.441], [4.619, 7.41, 6.002], [10.089, 5.234, 0.571], [10.249, 8.983, 4.595]], "B": [[5.637, 8.276, 0.796], [10.095, 9.979, 7.314]], "O": [[0.753, 0.74, 5.644], [9.536, 1.587, 10.124], [2.919, 7.627, 5.558], [5.623, 9.529, 1.289], [5.157, 11.267, 10.788], [5.259, 6.294, 4.865], [9.482, 3.727, 0.172], [6.829, 4.964, 7.32], [4.884, 4.283, 3.114], [2.383, 4.325, 3.834], [4.949, 3.251, 0.145], [6.602, 2.321, 6.793], [10.108, 5.806, 6.793], [1.688, 10.008, 5.871], [9.982, 0.203, 1.118], [9.274, 4.156, 8.985], [11.145, 10.626, 7.766], [0.08, 3.346, 4.728], [8.988, 6.241, 1.361], [6.953, 7.642, 0.536], [7.805, 11.266, 11.074], [0.169, 7.969, 5.876], [2.957, 2.941, 1.78], [8.848, 3.568, 6.454], [11.317, 3.615, 7.589], [5.083, 11.001, 4.193], [4.826, 6.708, 7.604], [9.712, 10.091, 5.942], [0.153, 0.769, 3.392], [0.182, 5.821, 4.419], [9.147, 10.274, 3.632], [10.172, 10.358, 10.28], [4.64, 7.537, 0.363], [9.377, 9.114, 8.076], [2.719, 2.08, 10.686], [6.77, 0.361, 8.678], [6.615, 9.319, 9.857], [4.345, 0.428, 1.865], [1.05, 5.821, 8.558], [5.36, 8.991, 5.94], [7.275, 3.002, 10.209], [8.935, 8.028, 10.389], [2.277, 0.633, 8.219], [2.182, 6.985, 1.443], [9.501, 7.436, 4.647], [2.552, 11.111, 3.65], [6.866, 4.174, 4.808], [3.11, 9.849, 0.503], [2.752, 4.724, 11.316], [1.887, 8.293, 7.885], [5.378, 4.818, 9.485], [6.777, 6.024, 2.788], [6.835, 5.06, 0.306], [1.747, 4.877, 6.247], [0.195, 9.784, 3.686], [11.338, 8.049, 9.574], [5.071, 0.17, 6.736], [4.719, 2.016, 8.632], [0.271, 5.644, 0.162], [9.31, 1.188, 4.987], [2.459, 3.536, 8.414], [7.249, 10.837, 5.525], [3.847, 2.008, 3.991], [2.222, 7.196, 10.4], [6.96, 6.787, 9.22]], "Si": [[6.079, 4.004, 10.689], [8.901, 3.093, 10.191], [5.925, 5.212, 3.948], [1.822, 5.967, 0.254], [7.222, 3.741, 6.334], [7.345, 7.945, 10.217], [1.369, 4.418, 7.751], [5.637, 10.512, 5.632], [1.753, 8.393, 6.257], [1.291, 7.326, 9.032], [7.394, 6.131, 1.333], [9.862, 4.302, 7.467], [3.322, 3.204, 0.233], [1.13, 4.544, 4.793], [5.921, 5.835, 8.347], [5.759, 1.268, 7.723], [10.607, 6.595, 5.465], [3.97, 0.486, 3.438], [3.541, 3.406, 3.197], [4.488, 10.653, 0.756], [1.157, 11.014, 4.4], [6.574, 10.958, 10.072], [10.009, 8.929, 9.586], [8.699, 11.102, 5.013], [9.393, 0.212, 10.999]]}}, "run_times": ["melt and quench on the learned potential PET-MAD-S 1.6 (with VASP's single points, to correct its pressure), 6 runs (97 to 100 atoms): 5,234 to 7,114 s each on 4 vCPUs (AMD EPYC).", "r²SCAN+rVV10 relaxation in VASP, 6 runs (97 to 100 atoms): 274 to 478 s each on 16 vCPUs (AMD EPYC, Intel Xeon).", "r²SCAN response to a field in VASP, 4 runs (100 atoms): 696 to 1,633 s each on 16 vCPUs (AMD EPYC, Intel Xeon).", "r²SCAN response to a field in VASP (again, by damped steps, as the Born charges had missed their sum rule), 2 runs (100 atoms): 873 to 2,419 s each on 16 vCPUs (Intel Xeon).", "r²SCAN+rVV10 force constants in VASP, 4 runs (100 atoms): 382 to 654 s each on 16 vCPUs (AMD EPYC, Intel Xeon).", "r²SCAN+rVV10 elastic constants in VASP, 6 runs (97 to 100 atoms): 630 to 1,080 s each on 16 vCPUs (AMD EPYC, Intel Xeon).", "HSE06 levels in VASP, 4 runs (100 atoms): 134 to 160 s each on 16 vCPUs (AMD EPYC, Intel Xeon).", "r²SCAN optical spectrum in VASP, 4 runs (100 atoms): 368 to 697 s each on 16 vCPUs (AMD EPYC, Intel Xeon).", "r²SCAN response to a field in VASP (again, by damped steps, as the Born charges had missed their sum rule), with no result: 1,264 s on 16 vCPUs (Intel Xeon)."]}